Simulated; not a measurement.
{"formula": "HfAuZn2", "space_group": "Cmcm", "property": "orbital make-up of the electronic states", "method": {"name": "r²SCAN, with Löwdin's projections of the states", "program": "our DFT code", "known_error": "In our tests on 61 crystals, our DFT code and VASP agreed within 0.05 eV on a centre and 1 point on a share nine times in ten, but another choice of orbitals often changes a share by 10 to 60% of itself, and typically moves a centre by 0.1 eV, or by 0.3 for an early metal's d and 0.7 for a metal's p."}, "notes": ["Our DFT code projects the states on free atoms' orbitals, made orthogonal by Löwdin's method, and our own script averages over energy, so counts and shares are approximate.", "A shell's centre is the mean energy of the middle 80% of its filled states, over all its element's atoms, and its marks are the means around their 10% and 90% points. Its count includes its share of the bonds, so a formally empty shell has one too.", "In our tests against measurement (in arXiv:1505.05245 and arXiv:2007.11150), r²SCAN put the d states of Zn and Cd 1.6 to 3.2 eV too high.", "Energies are from the Fermi level, and states are counted down to −12 eV, or −17 for Hf 5d and Zn 3d. A shell may have gaps between its marks, so its centre is a mean and needn't be a level. Weight in a distant band can pull a mark far out, and the centre too.", "Densities of states are of both spins, and are converged to about 5%, except beside narrow peaks and in dips. Those at the Fermi level are averaged over about 0.1 eV, so beside a steep edge they take in its tail.", "The rest of the states lies in shells that aren't named, such as most elements' outer s, or in no orbital, as between the atoms. Most metals' empty p shells aren't projected on, so their neighbours' counts and shares take in part of that weight.", "These states are calculated without spin–orbit coupling, which would split Au 5d and Hf 5d."], "structure": {"cell": {"a": 3.11, "b": 19.979, "c": 4.334}, "sites": [["Hf", "4c", 0, 0.0947, 0.25], ["Au", "4c", 0, 0.3425, 0.25], ["Zn", "4c", 0, 0.4716, 0.25], ["Zn", "4c", 0, 0.7313, 0.25]], "relaxed_in": "r²SCAN", "starting_structure": "a calculated one from the Alexandria database"}, "values": {"filled_shells": {"Hf 5d": {"electrons_per_atom": 3.5, "centre_eV": -2.31, "lower_mark_eV": -6.4, "upper_mark_eV": -0.2}, "Au 5d": {"electrons_per_atom": 9.6, "centre_eV": -5.34, "lower_mark_eV": -7.0, "upper_mark_eV": -3.9}, "Zn 3d": {"electrons_per_atom": 10.0, "centre_eV": -7.52, "lower_mark_eV": -8.0, "upper_mark_eV": -6.7}}, "states_at_the_fermi_level_per_eV_per_atom": 0.57, "mean_states_per_eV_per_atom_in_ranges_from_the_fermi_level": {"−1.5 to 0 eV": 0.52, "−0.3 to 0 eV": 0.56, "0 to 0.3 eV": 0.48, "0 to 1.5 eV": 0.35}, "shares_at_the_fermi_level_percent": {"Hf 5d": 66, "Au 5d": 5, "Zn 3d": 2, "the rest": 28}, "states_at_the_fermi_level_per_eV_per_atom_of_its_element": {"Hf 5d": 1.51, "Au 5d": 0.11, "Zn 3d": 0.018}}, "ground_state": {"method": "r²SCAN", "program": "our DFT code", "energy_above_hull_meV_per_atom": 35, "magnetic_order": "none"}, "notes_on_the_results": {"notes": ["Within 1.5 eV of the Fermi level the density of states, per eV and atom and averaged over about 0.1 eV, is highest (0.60) at −0.05 eV. It stays above half of that from −2.53 to +0.97 eV, which reaches beyond those 1.5 eV. Within 1.5 eV of the Fermi level it is lowest (0.25) at +1.10 eV."]}, "run_times": {"this_property": ["Our DFT code, r²SCAN single point with density of states (8 atoms, 1,152 k-points, 6,615-point k-mesh for the density of states): 81 s on 16 vCPUs (Intel Xeon)."]}}